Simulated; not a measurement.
{"formula": "C6H3Li2N3O7", "space_group": "P2_1", "property": "relaxed structure and formation energy", "method": {"name": "r²SCAN+rVV10", "program": "dft", "known_error": "On molecular and organic crystals with hydrogen in our tests, none with a Hubbard U, it put 14 formation energies 0.1 eV per atom below their measured enthalpies, and made volumes 5% too small, on average. Its competing phases and elements may have used any of our builds. Put on one zero, their energies agreed within 0.13 meV per atom in nine of ten, but about one magnetic run in fifty ended in another state."}, "notes": ["The hull is built from a list of measured and predicted phases of these elements, in the same method. Most of those were relaxed by a learned potential and then loosely by DFT, which in a few left the potential's cell as it was.", "An organic compound can lie far above the hull and still keep, since its bonds change only over high barriers.", "The groups are judged by their atoms' distances, and leave out bonds to metals.", "A label such as Li1 counts that element's sites, in the structure's order.", "The formation energy is relative to bcc Li, graphite, O₂ molecules, N₂ molecules and H₂ molecules.", "Our list of phases has no other structure of this formula, so none was compared.", "The gap in r²SCAN+rVV10 is typically 20 to 30% too narrow, by our tests."], "caution": "Some of these results are doubtful; see the notes after them.", "structure": {"cell": {"a": 4.637, "b": 15.447, "c": 5.984, "beta": 96.22}, "sites": [["Li", "2a", 0.1692, 0, 0.3032], ["Li", "2a", 0.2663, 0.9301, 0.8617], ["C", "2a", -0.0008, 0.261, 0.0615], ["C", "2a", 0.1037, 0.1764, 0.1024], ["C", "2a", 0.0597, 0.3234, 0.8754], ["C", "2a", 0.1444, 0.6689, 0.5857], ["C", "2a", 0.2541, 0.7518, 0.6304], ["C", "2a", 0.2954, 0.1227, 0.9631], ["O", "2a", 0.0812, 0.8911, 0.1407], ["O", "2a", -0.0097, 0.4705, 0.4049], ["O", "2a", 0.3112, 0.0446, 1.0066], ["O", "2a", 0.2507, 0.3038, 0.744], ["O", "2a", 0.4282, 0.1602, 0.8147], ["O", "2a", 0.3659, 0.4154, 0.2729], ["O", "2a", 0.4146, 0.491, 0.5815], ["N", "2a", -0.0278, 0.6321, 0.7203], ["N", "2a", 0.1824, 0.7961, 0.8049], ["N", "2a", 0.2616, 0.4588, 0.4197], ["H", "2a", 0.2006, 0.6321, 0.4426], ["H", "2a", 0.3428, 0.2367, 0.7814], ["H", "2a", 0.4002, 0.7832, 0.5257]], "relaxed_in": "r²SCAN+rVV10", "before_relaxation": {"source": "a measured one from the Crystallography Open Database", "space_group": "P2_1", "cell": {"a": 4.627, "b": 15.857, "c": 6.172, "beta": 95.6}, "sites": [["Li", "2a", 0.1097, 0, 0.2756], ["Li", "2a", 0.2058, 0.9352, 0.8298], ["C", "2a", 0.0126, 0.2632, 0.0727], ["C", "2a", 0.0848, 0.1774, 0.0973], ["C", "2a", 0.0882, 0.3245, 0.8952], ["C", "2a", 0.1615, 0.6722, 0.597], ["C", "2a", 0.2368, 0.7567, 0.6245], ["C", "2a", 0.2575, 0.1218, 0.9538], ["O", "2a", 0.0316, 0.8935, 0.1101], ["O", "2a", 0.0414, 0.4734, 0.437], ["O", "2a", 0.2476, 0.0457, 0.9857], ["O", "2a", 0.267, 0.3018, 0.7622], ["O", "2a", 0.3992, 0.1566, 0.812], ["O", "2a", 0.4162, 0.4246, 0.2978], ["O", "2a", 0.4646, 0.4917, 0.6046], ["N", "2a", 0.0051, 0.6331, 0.7348], ["N", "2a", 0.1499, 0.8009, 0.7871], ["N", "2a", 0.3133, 0.4633, 0.4461], ["H", "2a", 0.2223, 0.6426, 0.4795], ["H", "2a", 0.347, 0.2387, 0.787], ["H", "2a", 0.35, 0.7824, 0.5269]]}}, "values": {"formation_energy_eV_per_atom": -0.74, "energy_above_hull_meV_per_atom": 351, "cohesive_energy_eV_per_atom": 5.07, "band_gap_eV": 2.84, "gap_is_direct": false, "least_direct_gap_eV": 3.0, "density_g_per_cm3": 1.89, "volume_Å3_per_atom": 10.15, "magnetic_order": "none", "covalent_groups_of_non_metals_per_formula_unit": {"C6H3N2O4": 1, "NO3": 1}, "dimensions_of_bonding": 3, "is_polar": true, "nearest_neighbours_Å": {"C–H": 1.08, "O–H": 1.13, "C–O": 1.23, "O–N": 1.24, "C–N": 1.32, "Li–O": 1.96}, "neighbours": {"Li1 and Li2": "4 O at 1.96 to 2.08 Å and 1 N at 2.13 to 2.14 Å [1 more N at 2.80 to 2.85 Å]", "C1 and C2": "1 N at 1.34 Å and 2 C at 1.41 to 1.53 Å", "C3 and C6": "2 O at 1.23 to 1.28 Å (123 to 125° apart) and 1 C at 1.52 to 1.53 Å", "C4 and C5": "1 H at 1.08 to 1.09 Å, 1 N at 1.32 Å and 1 C at 1.39 Å (N–C–C 121°)", "O1 and O3": "1 C at 1.23 to 1.24 Å and 2 Li at 1.96 to 2.08 Å", "O2": "1 N at 1.26 Å and 2 Li at 1.98 and 2.02 Å", "O4 and O5": "1 H at 1.13 to 1.26 Å and 1 C at 1.27 to 1.28 Å", "O6 and O7": "1 N at 1.24 Å and 1 Li at 1.98 Å", "N1 and N2": "2 C at 1.32 to 1.34 Å (119° apart) and 1 Li at 2.13 to 2.14 Å", "N3": "3 O (2 at 1.24 and 1 at 1.26 Å)", "H1 and H3": "1 C at 1.08 to 1.09 Å", "H2": "2 O at 1.13 and 1.26 Å (176° apart)"}, "shortest_distances_of_other_pairs_Å": {"Li–Li": 2.93}, "lowest_mixture_of_other_formulas": [{"formula": "C3H3O3N3", "space_group": "C2/c", "share_of_atoms": 0.571, "formation_energy_eV_per_atom": -0.711, "structure_is_from": "the Materials Project"}, {"formula": "Li2CO3", "space_group": "C2/c", "share_of_atoms": 0.286, "formation_energy_eV_per_atom": -2.05, "structure_is_from": "the Materials Project"}, {"formula": "CO2", "space_group": "Pa-3", "share_of_atoms": 0.071, "formation_energy_eV_per_atom": -1.384, "structure_is_from": "the Materials Project"}, {"formula": "C", "share_of_atoms": 0.071}], "energy_above_that_mixture_meV_per_atom": 351}, "measured": ["Measured at an unlisted temperature: a = 4.627 Å, b = 15.857 Å, c = 6.172 Å and β = 95.60° (Starosta and Leciejewicz, Acta Crystallographica E, 2013; COD 2237183). The relaxed volume is 5.5% smaller. In the measured cell, the relaxed fractional coordinates put the farthest atom 0.33 Å from its measured place.", "Measured: volume 10.73 Å³/atom (293 K, diffraction)."], "notes_on_the_results": {"notes": ["DFT reaches this structure both by itself and after a learned potential has taken the relaxation's first steps. No distortion of lower symmetry was looked for, except any that an order of spins or orbitals brings, so the crystal may be unstable against one.", "Its volume ends 5% smaller than in the measured structure from which it began.", "Through its 4 O, each Li shares an edge with 1 Li, and corners with 1 Li (Li–O–Li 121°) and 2 N. Through its 3 O, N3 shares corners with 4 Li. That count leaves out C.", "The relaxed crystal is itself among the listed phases, and the Materials Project or the COD lists a sample in its space group.", "No moments survive from a start with parallel spins.", "The band gap is indirect, from the zone-boundary point k = (0.5, 0, 0) to the zone-boundary point k = (0, 0, 0.5). The least direct gap lies at the zone-boundary point k = (0.5, 0, −0.5). Here k is in the reciprocal axes of the conventional cell."]}, "run_times": {"relaxation_and_ground_state": ["The learned potential PET-MAD, first guess at the structure, which DFT may not use (42 atoms): 19 s on 4 vCPUs (Intel Xeon).", "r²SCAN+rVV10 single point, 3 runs (42 atoms): from 14 s (20 k-points, spin-polarised) to 23 s (96 k-points) on 16 vCPUs (AMD EPYC), summing to 52 s.", "r²SCAN+rVV10 relaxation, 2 runs (42 atoms): 25 s (16 k-points, 10 steps) and 26 s (20 k-points, 11 steps) on 16 vCPUs (AMD EPYC).", "r²SCAN+rVV10 single point with band energies, 2 runs (42 atoms, 20 k-points): 26 s (bands at 49 k-points) and 36 s (bands at 80 k-points) on 16 vCPUs (AMD EPYC).", "Together these used 45 vCPU-minutes."]}}